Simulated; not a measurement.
{"material": "amorphous Ga₂₈Sb₁₅Ge₁₄Te₄₃", "family": "selector and phase-change alloys", "design": {"base": "Te", "second": "Ga", "second_percent": 28, "third": "Sb", "third_percent": 15, "fourth": "Ge", "fourth_percent": 14}, "nominal_atomic_percent": {"Ga": 28.0, "Ge": 14.0, "Sb": 15.0, "Te": 43.0}, "method": "One cell of this glass, which learned potentials quenched from the melt and DFT then relaxed. One cell's values scatter about the glass's. The melts were cooled under a load, which was chosen to bring six trial glasses near their measured densities. So fast a quench leaves more disorder than a real glass has, and the composition may really crystallise or unmix. VASP then calculated the cells in r²SCAN+rVV10 at one k-point, without spin. A cell counts as relaxed if no force is over 0.15 eV/Å. A learned potential proposes how the ions follow a strain or a field, and directions in which it slides are pinned. That can leave one cell's modulus a fifth too high. The moduli are Voigt's averages, an upper bound. Neighbours are counted within 0.4 Å of the sum of their covalent radii but not across four-membered rings, and their means are over the atoms. The mean bond length averages each kind of bond's median. The formation energy is from the elements' crystals and molecules, whose runs had their own cutoff and k-meshes, with no correction. The electrons' responses are plain r²SCAN's. The spectrum is of independent electrons on a finer mesh, with the empty bands raised by HSE06's shift. Tauc's line is fitted where α is 100,000 to 400,000 per cm. The index is at 1550 nm, from that spectrum alone. The index leaves out the defects' absorption, below the Tauc gap or under 0.25 eV in r²SCAN. A nearly gapless cell's index can be a fifth from the others'.", "check_against_measurements": {"summary": "Against measurements on chalcogenide films and glasses, this method's mean error, and its root-mean-square error in a change, were: density 3% low and 4% (32 cases, and 1 with no value); Young's modulus 14% low and 20% (32 cases); index 7% high and 11% (18 cases); dielectric constant κ 4% high and 24% (8 cases, and 2 with no value); Tauc gap 22% low and 29% (27 cases). Over amorphous materials of all sorts, they were 1% high and 2% for 50 bond lengths, and 1% high and 13% for 53 coordination numbers. Between like materials the Tauc gap did no better than predicting no change. There were too few cases to judge dielectric constant κ. No formation energy or thermal conductivity was compared.", "properties": {"density": {"bar": "met", "least_change_taken_as_resolved": "10%"}, "Young's modulus": {"bar": "missed, with an error in a change of 20%, against a bar of 13% and 44% for predicting no change", "least_change_taken_as_resolved": "22%"}, "refractive index": {"bar": "missed, with an error in a change of 11%, against a bar of 3.5% and 22% for predicting no change", "least_change_taken_as_resolved": "13%"}, "mean bond length": {"bar": "missed, with an error in a change of 2.7% among films, against a bar of 2% and 22% for predicting no change", "least_change_taken_as_resolved": "4%"}, "mean coordination number": {"bar": "missed, with an error in a change of 13% (15% among films), against a bar of 10% and 69% for predicting no change", "least_change_taken_as_resolved": "17%"}}, "failed": {"Tauc gap, between like materials": "an error in a change of 29%, against a bar of 9% and 24% for predicting no change"}}, "atoms_in_the_cell": {"Ga": 27, "Ge": 14, "Sb": 15, "Te": 42}, "density_g_per_cm3": 5.545, "youngs_modulus_gpa": 35.634, "mean_coordination": 3.347, "mean_bond_length_angstrom": 2.697, "formation_energy_ev_per_atom": -0.122, "bulk_modulus_gpa": 24.623, "shear_modulus_gpa": 14.154, "failures": [], "structure_from_the_learned_potential": {"cubic_cell_side_angstrom": 14.487, "positions_angstrom": {"Ga": [[13.478, 6.43, 10.397], [14.45, 11.235, 10.77], [6.469, 11.441, 4.712], [6.733, 3.524, 7.225], [2.523, 2.733, 13.088], [9.909, 14.456, 1.287], [8.789, 10.538, 5.03], [5.135, 13.683, 11.988], [8.76, 7.985, 13.569], [9.964, 0.935, 9.743], [3.404, 8.905, 14.361], [11.996, 2.259, 14.237], [3.61, 12.982, 7.386], [6.991, 11.647, 8.657], [4.32, 3.422, 6.765], [4.366, 0.64, 1.049], [8.132, 6.098, 10.269], [13.03, 13.428, 0.113], [13.356, 11.617, 4.362], [11.272, 11.861, 8.016], [5.424, 6.146, 12.933], [12.378, 5.945, 7.212], [0.354, 0.734, 8.585], [6.734, 1.868, 3.051], [10.876, 9.081, 10.879], [13.486, 4.447, 4.068], [3.3, 11.141, 9.076]], "Ge": [[3.341, 12.23, 11.257], [10.188, 14.291, 12.011], [4.258, 9.012, 2.189], [14.023, 2.89, 9.842], [11.885, 5.693, 12.132], [1.784, 6.959, 14.091], [11.597, 7.285, 3.187], [13.441, 14.291, 6.633], [6.705, 2.846, 11.386], [0.527, 3.807, 12.053], [13.199, 4.336, 13.69], [0.646, 12.451, 1.135], [10.499, 4.416, 7.277], [5.591, 7.643, 3.728]], "Sb": [[2.886, 1.085, 7.745], [2.56, 11.38, 13.749], [14.097, 6.1, 1.011], [5.093, 9.373, 5.821], [2.108, 7.833, 3.245], [9.617, 4.421, 11.66], [3.889, 5.641, 3.995], [4.539, 11.608, 2.825], [10.286, 2.759, 5.169], [2.669, 11.908, 5.011], [2.194, 9.138, 5.797], [11.092, 10.141, 1.784], [7.97, 7.093, 2.631], [11.281, 3.223, 9.57], [2.659, 2.185, 5.062]], "Te": [[1.894, 0.925, 0.367], [7.449, 1.65, 8.995], [4.535, 0.487, 3.799], [7.454, 3.849, 4.616], [13.605, 11.284, 6.922], [10.716, 14.337, 7.377], [1.126, 13.623, 10.804], [8.268, 8.708, 11.043], [13.191, 2.647, 5.947], [11.477, 8.074, 13.346], [5.616, 5.195, 10.467], [10.588, 12.219, 14.305], [9.16, 10.335, 7.695], [4.251, 1.665, 11.305], [7.778, 5.62, 14.072], [0.601, 13.605, 3.846], [7.999, 9.524, 1.113], [14.439, 10.339, 13.213], [5.006, 8.629, 12.367], [10.753, 12.02, 3.884], [13.544, 6.984, 5.098], [1.414, 6.328, 11.521], [5.984, 2.65, 0.718], [14.056, 10.102, 2.309], [12.343, 0.884, 2.006], [9.375, 1.751, 13.887], [8.2, 5.799, 7.648], [0.839, 3.986, 2.372], [12.286, 8.16, 8.842], [5.383, 9.455, 8.699], [5.616, 13.073, 0.009], [8.28, 14.292, 3.286], [12.86, 0.525, 12.39], [9.537, 7.965, 4.879], [0.149, 5.071, 8.405], [7.408, 12.676, 11.017], [6.231, 13.244, 6.688], [11.738, 11.623, 10.618], [11.022, 4.554, 2.985], [1.276, 9.545, 9.301], [3.566, 4.988, 14.474], [3.525, 5.941, 6.769]]}}, "structure_relaxed_by_dft": {"cubic_cell_side_angstrom": 14.455, "positions_angstrom": {"Ga": [[13.502, 6.42, 10.366], [14.383, 11.259, 10.793], [6.447, 11.467, 4.659], [6.712, 3.494, 7.222], [2.561, 2.758, 13.058], [9.849, 0.051, 1.323], [8.767, 10.567, 4.994], [5.168, 13.686, 11.861], [8.766, 7.984, 13.554], [9.881, 0.866, 9.746], [3.431, 8.956, 14.349], [12.049, 2.347, 14.349], [3.597, 12.957, 7.363], [6.946, 11.591, 8.624], [4.296, 3.304, 6.835], [4.264, 0.66, 0.973], [8.18, 6.135, 10.188], [12.894, 13.427, 0.044], [13.318, 11.537, 4.356], [11.164, 11.828, 8.031], [5.502, 6.131, 12.937], [12.255, 5.96, 7.194], [0.321, 0.592, 8.502], [6.627, 1.863, 2.987], [10.881, 9.1, 10.913], [13.412, 4.47, 4.112], [3.278, 11.099, 9.007]], "Ge": [[3.373, 12.196, 11.176], [10.207, 14.454, 12.129], [4.273, 8.995, 2.235], [14.008, 2.821, 9.764], [11.933, 5.688, 12.12], [1.883, 6.948, 14.04], [11.683, 7.462, 3.089], [13.301, 14.154, 6.552], [6.709, 2.861, 11.439], [0.573, 3.772, 11.97], [13.287, 4.347, 13.669], [0.409, 11.997, 0.832], [10.45, 4.325, 7.196], [5.596, 7.537, 3.721]], "Sb": [[2.845, 1.076, 7.706], [2.768, 11.527, 13.762], [14.161, 6.106, 0.981], [5.203, 9.275, 5.786], [2.09, 7.801, 3.291], [9.682, 4.433, 11.544], [3.827, 5.566, 4.046], [4.489, 11.614, 2.84], [10.232, 2.697, 5.025], [2.625, 11.891, 5.016], [2.305, 9.085, 5.837], [11.01, 10.175, 1.763], [8.022, 7.007, 2.694], [11.259, 3.129, 9.504], [2.576, 2.251, 5.052]], "Te": [[1.808, 0.924, 0.25], [7.403, 1.652, 9.042], [4.421, 0.552, 3.712], [7.392, 3.811, 4.563], [13.507, 11.251, 6.931], [10.533, 14.28, 7.381], [1.114, 13.605, 10.829], [8.283, 8.741, 11.036], [13.149, 2.626, 5.935], [11.49, 8.053, 13.334], [5.662, 5.213, 10.461], [10.332, 12.352, 14.137], [9.081, 10.258, 7.681], [4.241, 1.698, 11.251], [7.86, 5.602, 14.06], [0.543, 13.554, 3.967], [8.003, 9.466, 1.19], [0.09, 10.191, 13.195], [5.134, 8.636, 12.452], [10.748, 12.064, 3.88], [13.524, 7.021, 5.125], [1.48, 6.296, 11.467], [6.034, 2.541, 0.552], [13.981, 9.872, 2.446], [12.318, 0.83, 2.067], [9.425, 1.974, 13.989], [8.184, 5.785, 7.561], [0.836, 3.977, 2.441], [12.241, 8.16, 8.881], [5.352, 9.395, 8.706], [5.519, 13.009, 14.394], [8.157, 14.242, 3.244], [12.836, 0.674, 12.353], [9.595, 8.011, 4.852], [0.083, 5.049, 8.328], [7.431, 12.592, 10.966], [6.216, 13.233, 6.684], [11.664, 11.658, 10.65], [10.998, 4.605, 2.963], [1.234, 9.512, 9.343], [3.64, 4.968, 0.027], [3.532, 5.846, 6.827]]}}, "run_times": ["melt and quench on a learned NEP in LAMMPS, and an anneal on PET-MAD-S 1.6, 6 runs (98 to 102 atoms): 651 to 689 s each on 4 vCPUs (Intel Xeon).", "r²SCAN+rVV10 relaxation in VASP, 6 runs (98 to 102 atoms): 517 to 760 s each on 16 vCPUs (AMD EPYC, Intel Xeon).", "r²SCAN response to a field in VASP, 4 runs (98 to 102 atoms): 2,447 to 3,560 s each on 16 vCPUs (AMD EPYC).", "r²SCAN+rVV10 force constants in VASP, 4 runs (98 to 102 atoms): 532 to 1,049 s each on 16 vCPUs (AMD EPYC).", "r²SCAN+rVV10 elastic constants in VASP, 6 runs (98 to 102 atoms): 790 to 1,578 s each on 16 vCPUs (AMD EPYC).", "HSE06 levels in VASP, 4 runs (98 to 102 atoms): 148 to 239 s each on 16 vCPUs (AMD EPYC, Intel Xeon).", "r²SCAN optical spectrum in VASP, 4 runs (98 to 102 atoms): 413 to 548 s each on 16 vCPUs (AMD EPYC)."]}